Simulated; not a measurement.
{"material": "amorphous Fe₆₀B₂₅Nb₁₅", "nominal_atomic_percent": {"B": 25.0, "Fe": 60.0, "Nb": 15.0}, "how_its_cells_were_made": "The learned potential PET-OMat-S 1.0 cooled 4 melts of about 100 atoms (starting temperature 2800 to 3200 K) at 77 to 88 K/ps, with its pressure corrected to DFT's, to 45% of their starting temperature, and then to 300 K in a few ps. VASP, in r²SCAN at one k-point, with collinear spin from a ferromagnetic start, then relaxed each glass's atoms and volume at 0 K. So fast a quench leaves more disorder than a real glass has, and the composition may really crystallise or unmix.", "cell": "Number 3 of 4. One cell's values scatter about the glass's.", "atoms_in_the_cell": {"B": 25, "Fe": 60, "Nb": 15}, "structure": {"method": "A learned potential's quench, relaxed in r²SCAN by VASP.", "cubic_cell_side_angstrom": 10.36, "positions_angstrom": {"B": [[4.88, 6.64, 7.51], [2.67, 2.92, 9.3], [4.11, 3.84, 10.04], [9.28, 2.25, 3.49], [9.63, 10.02, 6.71], [5.58, 1.17, 4.84], [8.8, 6.9, 9.94], [1.24, 2.12, 1.92], [5.99, 2.07, 6.25], [4.47, 9.42, 2.89], [0.12, 7.76, 9.59], [9.03, 3.75, 9.87], [6.46, 1.1, 0.08], [9.13, 6.88, 5.97], [7.65, 10.31, 1.15], [6.47, 8.25, 5.16], [1.6, 8.09, 1.9], [7.13, 9.98, 9.83], [9.15, 6.34, 2.72], [5.66, 7.39, 1.05], [3.63, 7.75, 7.42], [8.27, 3.08, 8.46], [1.24, 9.88, 4.65], [1.94, 2.47, 5.0], [3.68, 9.32, 8.16]], "Fe": [[4.52, 0.58, 6.78], [10.3, 3.11, 5.49], [5.73, 3.17, 3.88], [7.75, 2.4, 5.05], [0.05, 6.01, 4.52], [2.59, 9.31, 6.41], [9.29, 7.66, 7.95], [2.94, 2.65, 3.09], [0.43, 8.35, 6.03], [3.02, 9.52, 10.16], [1.01, 0.9, 6.34], [4.51, 4.91, 6.33], [2.59, 0.83, 8.37], [2.03, 6.88, 0.19], [4.68, 3.62, 1.81], [3.08, 0.65, 4.73], [4.41, 5.69, 0.62], [0.17, 5.61, 9.56], [3.71, 7.9, 1.6], [1.79, 7.99, 8.39], [6.4, 5.24, 4.85], [8.58, 4.83, 5.97], [10.17, 7.22, 1.16], [6.91, 7.93, 9.13], [0.8, 1.37, 3.78], [0.29, 10.0, 8.5], [8.92, 5.17, 0.98], [8.71, 4.31, 3.54], [2.29, 2.99, 6.98], [4.03, 2.77, 5.37], [6.85, 6.08, 0.07], [2.52, 6.62, 6.11], [4.46, 7.6, 9.45], [9.68, 0.59, 2.03], [7.73, 7.82, 1.66], [9.75, 2.97, 1.38], [9.33, 0.4, 4.8], [5.57, 5.25, 8.69], [2.12, 4.55, 5.07], [6.95, 0.18, 6.04], [8.88, 8.98, 10.31], [4.72, 7.18, 5.5], [5.62, 8.7, 7.16], [1.38, 1.39, 0.07], [4.83, 1.09, 2.98], [4.9, 9.51, 4.84], [5.2, 10.28, 9.09], [1.36, 6.12, 2.55], [7.93, 6.96, 4.22], [5.58, 9.55, 1.08], [5.56, 7.6, 3.23], [8.97, 1.67, 7.05], [0.78, 3.78, 3.24], [0.74, 9.41, 0.46], [8.27, 5.27, 8.58], [6.78, 1.45, 8.25], [7.02, 6.64, 6.79], [8.04, 9.75, 8.01], [8.34, 8.7, 5.78], [6.82, 3.78, 7.07]], "Nb": [[2.89, 5.28, 8.52], [4.11, 1.6, 0.43], [3.87, 5.34, 3.51], [2.26, 10.33, 2.3], [0.44, 5.58, 7.04], [6.62, 3.48, 10.18], [2.64, 8.12, 4.03], [8.86, 1.3, 9.93], [0.4, 3.05, 8.55], [4.59, 2.76, 8.04], [6.63, 5.35, 2.34], [7.19, 9.83, 3.45], [10.09, 8.61, 3.28], [7.2, 2.06, 2.1], [2.05, 4.08, 0.85]]}}, "density": {"method": "The volume that VASP's r²SCAN gave after the learned potential's quench.", "known_error": "Against 31 measured amorphous metals it was 3% high on average, and its root-mean-square error in a change was 9%.", "g_per_cm3": 7.49}}